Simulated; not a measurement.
{"formula": "SrTeS2", "space_group": "C2/c", "property": "band gap", "method": {"name": "HSE06, without phonons or spin–orbit coupling, but for the values that name the coupling", "program": "dft", "known_error": "In our tests on 150 semiconductors to which it gave 1 to 4 eV, HSE06 missed the measured gap by 0.3 eV on average, and was up to about 1 eV too narrow in ionic ones."}, "notes": ["HSE06's band edges were sought on its k-mesh, at points where the ground state's bands lie at or near their edges, and where its own levels pointed to a narrower gap. So a place that symmetry doesn't fix is usually taken from those bands, and is only rough.", "The change that spin–orbit coupling makes to the gap is from HSE06 made self-consistent with it.", "Coordinates of k are in the reciprocal axes of the conventional cell."], "values": {"band_gap_eV": 1.46, "gap_type": "indirect", "valence_top_at": "near k = (0.45, 0.51, −0.32)", "conduction_bottom_at": "zone-boundary point k = (0, 1, 0)", "least_direct_gap_eV": 1.53, "least_direct_gap_at": "near k = (1.01, 0, −0.14)", "band_gap_with_spin_orbit_eV": 1.48, "least_direct_gap_with_spin_orbit_eV": 1.54}, "structure": {"cell": {"a": 8.267, "b": 7.835, "c": 7.735, "beta": 116.31}, "sites": [["Sr", "4e", 0, 0.1553, 0.25], ["Te", "4e", 0, 0.6555, 0.25], ["S", "8f", 0.2536, 0.0473, 0.6568]], "relaxed_in": "r²SCAN+rVV10", "starting_structure": "a calculated one from the Alexandria database"}, "ground_state": {"method": "r²SCAN+rVV10", "program": "dft", "energy_above_hull_meV_per_atom": 67, "band_gap_eV": 0.89, "band_gap_with_spin_orbit_eV": 0.91, "magnetic_order": "none"}, "run_times": {"this_property": ["HSE06 single point with band energies, 2 runs (8 atoms): 8 s (18 k-points, bands at 4 k-points) and 25 s (72 k-points, bands at 6 k-points) on 16 vCPUs (AMD EPYC).", "HSE06+SOC single point with band energies (8 atoms, 18 k-points, bands at 4 k-points): 70 s on 16 vCPUs (AMD EPYC).", "Together these used 27 vCPU-minutes."]}}